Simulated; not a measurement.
{"formula": "BiIn2S4", "space_group": "P4/nnc", "property": "surface energy and band edges", "of": {"face": "(2 0 1)", "termination": "S (out of In2S4), with half a plane of In2S4 at 0.90 Å, Bi at 1.30 Å, In2S3 (out of In2S4) at 1.76 Å, Bi at 2.19 Å, In2S4 at 2.65 Å and Bi at 3.12 Å beneath it as cut"}, "method": {"name": "r²SCAN+rVV10 on a slab", "program": "dft"}, "notes": ["The cut isn't flat, but goes round some atoms.", "The slab is bare and stoichiometric. A learned potential (PET-OMat) chose its cut and starting positions, from which r²SCAN+rVV10 relaxed it.", "The values leave out spin–orbit coupling.", "The remaining notes are on the crystal's structure and ground state.", "Without spin–orbit coupling, the gap in r²SCAN+rVV10 of a compound of Pb, Bi or Po can be far wider than the real one, as it is in PbTe and Bi₂Te₃.", "With spin–orbit coupling a gap in r²SCAN+rVV10 is usually too narrow, so it needn't be nearer the real one than the gap without."], "caution": "Some of these results are doubtful; see the notes after them.", "values": {"surface_energy_J_per_m2": null, "ionisation_energy_eV": null, "electron_affinity_eV": null}, "structure": {"origin_choice": 2, "cell": {"a": 7.565, "c": 13.199}, "sites": [["Bi", "4e", 0.25, 0.25, 0.1284], ["In", "4c", 0.25, 0.75, 0.75], ["In", "4d", 0.25, 0.75, 0], ["S", "16k", 0.0797, 0.5724, 0.6256]], "relaxed_in": "r²SCAN+rVV10", "starting_structure": "a guess, made by putting other elements into another crystal's structure, and relaxing or resizing it with learned potentials", "slab": {"atoms": 84, "thickness_A": 10.9, "surface_cell": {"a": 7.57, "b": 27.46, "gamma": 90.0}}}, "ground_state": {"method": "r²SCAN+rVV10", "program": "dft", "energy_above_hull_meV_per_atom": 41, "magnetic_order": "none"}, "notes_on_the_results": {"notes": ["More than 3.5 Å below the face, neighbouring atoms move 1.6 Å against each other as the slab relaxes, so it may no longer be a piece of this crystal. So its figures are unreliable, and none is given as a value.", "The cut breaks 2.9 Bi–S (2.83 Å) and 1.9 In–S (2.48 to 2.49 Å) bonds per nm², for the two new faces together."], "on_the_method": {"known_error": "None applies, since it gives no value."}}, "run_times": {"this_property": ["The learned potential PET-OMat, first guess at the structure, which DFT may not use (28 atoms): 9 s on 4 vCPUs (Intel Xeon).", "The learned potential PET-OMat, screening and relaxations of candidate slabs, 5 runs: from 98 s (at most 128 atoms, 1 face) to 7.6 min (at most 128 atoms, 13 faces) on 16 vCPUs, summing to 20 min.", "r²SCAN+rVV10 relaxation in a fixed cell, 6 runs (cell with vacuum): from 51 s (56 atoms, 6 k-points, 6 steps) to 5.0 min (84 atoms, 3 k-points, 21 steps) on 16 vCPUs (AMD EPYC), summing to 11 min.", "r²SCAN+rVV10 single point, 11 runs: from 16 s (56 atoms, 2 k-points, cell with vacuum) to 4.7 min (84 atoms, 32 k-points, cell with vacuum) on 16 vCPUs (AMD EPYC), summing to 12 min.", "r²SCAN+rVV10 single point, 4 runs (28 atoms): from 29 s (21 k-points) to 37 s (24 k-points) on 4 vCPUs (AMD EPYC), summing to 2.2 min.", "r²SCAN+rVV10 single point with band energies, 2 runs (84 atoms, cell with vacuum): 2.0 min (6 k-points, bands at 17 k-points) and 2.3 min (4 k-points, bands at 14 k-points) on 16 vCPUs (AMD EPYC).", "r²SCAN+rVV10 single point with band energies, 2 runs (28 atoms, bands at 1 k-point): 18 s (8 k-points) and 22 s (18 k-points) on 4 vCPUs (AMD EPYC).", "HSE06 single point with band energies (28 atoms, 18 k-points, bands at 2 k-points): 35 s on 32 vCPUs (AMD EPYC).", "HSE06 single point, 2 runs (56 atoms, 2 k-points, cell with vacuum): 19 to 20 min each on 16 vCPUs (AMD EPYC).", "Together these used 24 vCPU-hours.", "These runs were for 5 cuts of its faces together."]}}